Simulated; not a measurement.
{"formula": "Ni2HfAl", "space_group": "P6_3/mmc", "property": "relaxed structure and formation energy", "method": {"name": "r²SCAN", "program": "dft", "known_error": "On alloys and other crystals with few anions or none in our tests, it missed measured formation enthalpies by 0.05 eV per atom and volumes by 1.5% on average. Its competing phases and elements may have used any of our builds. Put on one zero, their energies agreed within 0.13 meV per atom in nine of ten, but about one magnetic run in fifty ended in another state."}, "notes": ["A learned potential took the relaxation's first steps, and DFT finished it. No distortion of lower symmetry was looked for, except any that an order of spins or orbitals brings, so the crystal may be unstable against one.", "The values with spin–orbit coupling rest on a further run, with no atom moved. All the others leave it out.", "The hull is built from a list of measured and predicted phases of these elements, in the same method. Most of those were relaxed by a learned potential and then loosely by DFT, which in a few left the potential's cell as it was.", "In our tests the cohesive energies of 22 transition metals missed by 0.4 eV per atom on average, and a compound carries its elements' errors in proportion.", "The states at the Fermi level are averaged over about 0.1 eV.", "The formation energy is relative to ferromagnetic fcc Ni, hcp Hf and fcc Al."], "values": {"formation_energy_eV_per_atom": -0.653, "energy_above_hull_meV_per_atom": 0, "cohesive_energy_eV_per_atom": 5.47, "band_gap_eV": 0.0, "states_at_fermi_level_per_eV_per_atom": 0.61, "unenhanced_sommerfeld_coefficient_mJ_per_K2_per_mol_of_atoms": 1.44, "density_g_per_cm3": 9.44, "volume_Å3_per_atom": 14.2, "magnetic_order": "none", "formation_energy_with_spin_orbit_eV_per_atom": -0.656, "band_gap_with_spin_orbit_eV": 0.0, "states_at_fermi_level_with_spin_orbit_per_eV_per_atom": 0.63, "dimensions_of_bonding": 3, "is_polar": false, "nearest_neighbours_Å": {"Ni–Al": 2.43, "Ni–Hf": 2.67}, "neighbours": {"Ni": "3 Al at 2.43 Å, 4 Ni (1 at 2.65 and 3 at 2.70 Å) and 4 Hf (1 at 2.67 and 3 at 2.69 Å)", "Hf": "8 Ni (2 at 2.67 and 6 at 2.69 Å) and 6 Al at 3.08 Å", "Al": "6 Ni at 2.43 Å and 6 Hf at 3.08 Å"}, "shortest_distances_of_other_pairs_Å": {"Al–Al": 4.0}, "lowest_mixture_of_other_formulas": [{"formula": "HfNiAl", "space_group": "P-62m", "share_of_atoms": 0.5, "formation_energy_eV_per_atom": -0.674, "structure_is_from": "the Materials Project"}, {"formula": "HfNi3", "space_group": "R-3m", "share_of_atoms": 0.333, "formation_energy_eV_per_atom": -0.498, "structure_is_from": "the Materials Project"}, {"formula": "NiAl", "space_group": "Pm-3m", "share_of_atoms": 0.167, "formation_energy_eV_per_atom": -0.676, "structure_is_from": "the Materials Project"}], "energy_above_that_mixture_meV_per_atom": -38}, "measured": ["Measured on HfNi2Al (Heusler, Fm-3m): Sommerfeld coefficient 2.712 mJ/(K²·mol of atoms).", "Measured on HfNi2Al (Heusler, Fm-3m): band gap 0 eV (a metal, no gap).", "Measured on HfAlNi2 (Fm-3m): formation enthalpy -232.8 kJ/mol (high-temperature direct synthesis calorimetry)."], "structure": {"cell": {"a": 4.05, "c": 7.995}, "sites": [["Ni", "4f", "1/3", "2/3", 0.5845], ["Hf", "2c", "1/3", "2/3", 0.25], ["Al", "2a", 0, 0, 0]], "relaxed_in": "r²SCAN", "before_relaxation": {"source": "a calculated one from the Alexandria database", "space_group": "P6_3/mmc", "cell": {"a": 4.082, "c": 8.045}, "sites": [["Ni", "4f", "1/3", "2/3", 0.5853], ["Hf", "2c", "1/3", "2/3", 0.25], ["Al", "2a", 0, 0, 0]]}}, "notes_on_the_results": {"notes": ["Another structure of this formula, one from the Materials Project in space group Fm-3m, lies 18 meV per atom above the crystal.", "The relaxed crystal is itself among the listed phases, one from Alexandria.", "No lower state came from starting with parallel or opposed spins."]}, "run_times": {"relaxation_and_ground_state": ["The learned potential PET-OMat, first guess at the structure, which DFT may not use (8 atoms): 8 s on 4 vCPUs (AMD EPYC).", "r²SCAN single point, 10 runs (8 atoms): from 7 s (405 k-points, light settings) to 16 s (405 k-points, spin-polarised, light settings) on 4 vCPUs (AMD EPYC), summing to 2.0 min.", "r²SCAN single point, 2 runs (16 atoms, 250 k-points, spin-polarised, light settings): 16 to 20 s each on 16 vCPUs (AMD EPYC).", "r²SCAN relaxation (8 atoms, 405 k-points, 6 steps): 15 s on 4 vCPUs (AMD EPYC).", "r²SCAN relaxation (8 atoms, 864 k-points, 4 steps): 10 s on 16 vCPUs (AMD EPYC).", "r²SCAN single point with band energies (8 atoms, 500 k-points, bands at 168 k-points): 19 s on 4 vCPUs (AMD EPYC).", "r²SCAN single point with density of states (8 atoms, 196 k-points, 1,568-point k-mesh for the density of states): 16 s on 4 vCPUs (AMD EPYC).", "r²SCAN+SOC single point with density of states (8 atoms, 196 k-points, 1,568-point k-mesh for the density of states): 15 s on 16 vCPUs (AMD EPYC).", "Together these used 28 vCPU-minutes."]}}